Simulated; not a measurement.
{"formula": "C10H16O3", "space_group": "P2_1", "property": "refractive index and optical absorption", "method": {"name": "r²SCAN+rVV10 by independent particles, moved to HSE06's gap, without excitons, local fields, phonons or spin–orbit coupling", "program": "dft", "known_error": "In our tests on three crystals of molecules or rare-gas atoms the refractive index was 6 to 9% too high, partly because their relaxed cells are denser than the measured ones."}, "notes": ["The onsets rest on HSE06's gap, which is too narrow in such crystals, and leave out excitons, which lower a real edge and so take back much of that error, or reverse it. In our two tests, that gap lay 0.3 and 0.4 eV above the measured edge of absorption.", "Coordinates of k are in the reciprocal axes of the conventional cell.", "The remaining notes are on the crystal's structure and ground state.", "In a crystal of molecules, the gap in r²SCAN+rVV10 was typically 35 to 45% narrower than by G₀W₀ in our tests."], "caution": "Some of these results are doubtful; see the notes after them.", "values": {"refractive_index_at_long_wavelengths": 1.57, "electronic_permittivity": 2.45, "refractive_index_at_589_nm": 1.58, "refractive_index_at_589_nm_by_polarisation": {"at 23° from a": 1.55, "along b": 1.59, "at 24° from c": 1.6}, "birefringence_at_long_wavelengths": 0.05, "birefringence_at_589_nm": 0.053, "abbe_number": 68, "onset_of_direct_absorption_at_1_per_μm_eV": 6.45, "onset_above_band_gap_eV": 0.66, "onset_of_direct_absorption_at_10_per_μm_eV": 7.72, "direct_absorption_at_589_nm_per_μm": 0, "efficiency_of_an_ideal_solar_cell_0.5_μm_thick_by_direct_absorption_percent": 0.0}, "structure": {"cell": {"a": 5.884, "b": 8.282, "c": 9.888, "beta": 90.63}, "sites": [["C", "2a", 0.0027, 0, 0.2384], ["C", "2a", 0.014, 0.951, 0.0917], ["C", "2a", 0.0654, 0.3078, 0.2503], ["C", "2a", 0.163, 0.1404, 0.2755], ["C", "2a", 0.2398, 0.5248, 0.7161], ["C", "2a", 0.236, 0.4425, 0.2771], ["C", "2a", 0.2277, 0.1014, 0.4216], ["C", "2a", 0.2266, 0.9198, 0.4219], ["C", "2a", 0.4316, 0.4529, 0.1802], ["C", "2a", 0.4181, 0.0987, 0.8037], ["H", "2a", 0.0443, 0.5516, 0.9714], ["H", "2a", 0.0986, 0.349, 0.9289], ["H", "2a", 0.0046, 0.3154, 0.1456], ["H", "2a", 0.082, 0.8261, 0.6853], ["H", "2a", 0.0979, 0.1435, 0.4926], ["H", "2a", 0.1538, 0.5615, 0.2774], ["H", "2a", 0.1875, 0.9204, 0.0631], ["H", "2a", 0.2475, 0.5614, 0.6103], ["H", "2a", 0.3191, 0.6195, 0.7772], ["H", "2a", 0.3366, 0.4138, 0.7303], ["H", "2a", 0.3135, 0.4322, 0.3784], ["H", "2a", 0.3141, 0.1259, 0.2134], ["H", "2a", 0.2439, 0.0696, 0.8307], ["H", "2a", 0.3913, 0.1486, 0.4556], ["H", "2a", 0.4793, 0.191, 0.8748], ["H", "2a", 0.4255, 0.1482, 0.7017], ["O", "2a", 0.0994, 0.8641, 0.3184], ["O", "2a", 0.3222, 0.8283, 0.4994], ["O", "2a", 0.4645, 0.3532, 0.0919]], "relaxed_in": "r²SCAN+rVV10", "starting_structure": "a measured one from the Crystallography Open Database"}, "ground_state": {"method": "r²SCAN+rVV10", "program": "dft", "energy_above_hull_meV_per_atom": 114, "magnetic_order": "none"}, "notes_on_the_results": {"notes": ["Every transition is moved up by 1.37 eV, which makes the least direct gap 5.83 eV, as in HSE06. The band gap in HSE06 is 5.79 eV, and without phonons nothing is absorbed between the two.", "The transition across r²SCAN+rVV10's least direct gap, at a point near k = (0.24, 0.04, 0.01), is forbidden or nearly so: its Kane energy 2|p|²/m is under 0.01 eV. The first transition at that point whose mean Kane energy is 1 eV or more lies 1.98 eV higher.", "Direct absorption that is under 1 per μm, but can still matter in a thick piece, begins at the least direct gap of 5.83 eV.", "Some polarisation reaches 1 per μm at 5.85 eV, but from 6.59 to 7.07 eV none does, and only at 7.22 eV do they all. The first polarisation lies at 11° from a and the last perpendicular to the ab plane, 81° apart. In between, the strongest absorption falls back to 0.00 per μm, at 6.19 eV.", "Up to 13 eV, the mean ε₂, smoothed by 0.1 eV, has peaks of 1.7 at 7.9 eV, 1.5 at 8.7 eV and 1.7 at 10.4 eV.", "A weaker band lies below the main absorption, and the onset at 1 per μm may be either's.", "The remaining notes are on the crystal's structure and ground state.", "Its volume ends 9% smaller than in the measured structure from which it began. The calculation leaves out thermal and zero-point expansion."]}, "run_times": {"this_property": ["HSE06 single point with band energies (58 atoms, 18 k-points, bands at 8 k-points): 25 s on 16 vCPUs (AMD EPYC).", "r²SCAN+rVV10 single point with independent-particle optics (58 atoms, 40 k-points, 201 bands, k·p interpolation between the k-points): 20 s on 16 vCPUs (AMD EPYC).", "r²SCAN+rVV10 single point with independent-particle optics (58 atoms, 40 k-points, 1 k-point for the optics, 83 empty bands): 51 s on 16 vCPUs (AMD EPYC).", "Together these used 26 vCPU-minutes."]}}